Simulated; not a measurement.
{"material": "Ca2Pd3Ge", "space_group": "R-3m (166)", "method": "Plane-wave PAW DFT in our DFT code, on a perfect, fully ordered crystal, which may really be disordered, or stable only at another pressure or temperature. The main method, r²SCAN, relaxed it at 0 K within its space group, and searched its primitive cell for a lower electronic or magnetic state. Its Fermi surface is in r²SCAN, PBEsol, LAK (the meta-GGA of Lebeda, Aschebrock and Kümmel), HSE06 and r²SCAN with spin–orbit coupling, all from that structure and any moments, with no further search. Spin–orbit coupling is left out unless it's named. The interpolated bands were cut into sheets at a row of energies, for a thermal mean at 295 K, and Chambers's formula was summed over the electrons' semiclassical orbits on them, without magnetic breakdown. Except in any section on phonons, the scattering isn't calculated. Every state is assumed to have either the same mean free path λ or the same relaxation time, whose size then cancels from the weak-field Hall coefficient.", "definitions": "The Hall tensor R is that of E = (R B) × J, and is negative for electrons. Its mean is a third of its trace. The Hall density is 1/|eR|, from that mean, and counts the carriers only for a single round pocket. ρλ is the resistivity times an equal path, and its mean is that of the mean conductivity. The Hall mobility is the size of the mean R over the mean resistivity, so in an anisotropic metal it mixes directions. It's left out where the anisotropy is extreme, or puts it above the mobility for every choice of axes. The ballistic conductance is per area of the named plane. x lies along a, y in the plane of a and b, and z at right angles to both.", "tests": "Our tests, as shares of a Hall tensor's largest component (or of 0.5e-10 m³/C, if that is more), for assumed scattering: in the main method, finer meshes and sheets moved about 4,000 metals' tensors at 0 K by a median 0.3%, about one in 100 by over 10%, and the worst by 56%. Our own sum over the triangles stands in for the orbits where the usual sheets failed, where ρλ differs over tenfold between directions, or where the tensors at 0 and 295 K lie very far apart. In PBEsol, VASP with BoltzTraP2 repeated 131 cells of up to 8 atoms within a median 2.5% for equal paths and 5% for equal times, though a tenth were over about 20% off, and the worst 73%. The finer settings moved the mean transverse magnetoresistance at 100 T nm by a median 0.3% of itself and up to 20%, where it's over 0.001%. HSE06's k-mesh is twice as coarse as the others', and neither it nor the phonons' meshes were tested.", "lab_check": "Our Hall coefficients missed their lab check, which was fixed beforehand for equal paths. In 15 nonmagnetic compounds at room temperature, two of them silicides and none an aluminide, the main method's differed from the measured ones by a median 59%, with one sign wrong, and 5 of 14 elements' signs were wrong too. For equal times the compounds' differed by 57%, with no sign wrong. With the phonons' own scattering they differed by 39%, with no sign wrong, in the 14 that gave a value. Most of the measurements are of films or were read off figures, and three doubtful ones were left out. Other studies of three of our worst misses, which we looked for only afterwards, differ from those used by up to tenfold and lie nearer to ours, so these figures may overstate our errors up to twofold.", "doubts": ["Some of these results are doubtful; see the notes after them."], "with_the_phonons'_scattering": "Its phonons weren't calculated, so its stability is unchecked too.", "Hall_coefficient_at_295_K_for_assumed_scattering_1e-10_m3_C": {"r²SCAN": {"equal_mean_free_paths": {"field along a": -3.82, "field along c": 0.713, "mean": -2.31}, "equal_relaxation_times": {"field along a": -2.54, "field along c": -1.4, "mean": -2.16}}, "PBEsol": {"equal_mean_free_paths": {"field along a": -4.03, "field along c": 0.599, "mean": -2.49}, "equal_relaxation_times": {"field along a": -2.84, "field along c": -1.29, "mean": -2.32}}, "LAK": {"equal_mean_free_paths": {"field along a": -2.91, "field along c": 1.45, "mean": -1.46}, "equal_relaxation_times": {"field along a": -1.78, "field along c": -1.09, "mean": -1.55}}, "HSE06": {"equal_mean_free_paths": {"field along a": -1.61, "field along c": 1.72, "mean": -0.5}, "equal_relaxation_times": {"field along a": -1.99, "field along c": -1.74, "mean": -1.91}}, "r²SCAN with spin–orbit coupling": {"equal_mean_free_paths": {"field along a": -4.0, "field along c": -0.41, "mean": -2.8}, "equal_relaxation_times": {"field along a": -2.56, "field along c": -2.03, "mean": -2.38}}}, "its_mean_for_equal_paths": {"sign": "All 5 methods with a value have it negative, though they share that assumption.", "range_across_methods_1e-10_m3_C": 2.3, "as_percent_of_their_mean_size": 120.0}, "from_that_mean": {"r²SCAN": {"sign": "as of electrons", "Hall_density_1e22_per_cm3": 2.7, "Hall_density_per_atom": 0.505, "Hall_mobility_for_each_nm_of_path_cm2_V_s": 1.12}, "PBEsol": {"sign": "as of electrons", "Hall_density_1e22_per_cm3": 2.51, "Hall_density_per_atom": 0.469, "Hall_mobility_for_each_nm_of_path_cm2_V_s": 1.28}, "LAK": {"sign": "as of electrons", "Hall_density_1e22_per_cm3": 4.29, "Hall_density_per_atom": 0.801, "Hall_mobility_for_each_nm_of_path_cm2_V_s": 0.582}, "HSE06": {"sign": "as of electrons", "Hall_density_1e22_per_cm3": 12.5, "Hall_density_per_atom": 2.33, "Hall_mobility_for_each_nm_of_path_cm2_V_s": 0.189}, "r²SCAN with spin–orbit coupling": {"sign": "as of electrons", "Hall_density_1e22_per_cm3": 2.23, "Hall_density_per_atom": 0.416, "Hall_mobility_for_each_nm_of_path_cm2_V_s": 1.35}}, "by_band_in_r²SCAN_for_equal_paths": {"about": "The bands near the Fermi level, upwards in energy, but for those with next to no part. Two that a screw axis sticks together on a face of the zone count as one.", "bands": [{"percent_of_the_conductivity": 0.0, "part_of_the_mean_Hall_coefficient_1e-10_m3_C": 0.042}, {"percent_of_the_conductivity": 40.6, "part_of_the_mean_Hall_coefficient_1e-10_m3_C": 5.62}, {"percent_of_the_conductivity": 59.4, "part_of_the_mean_Hall_coefficient_1e-10_m3_C": -7.94}, {"percent_of_the_conductivity": 0.0, "part_of_the_mean_Hall_coefficient_1e-10_m3_C": -0.031}]}, "magnetoresistance": {"about": "The rise of the resistivity in a field, in % and to no finer than 0.001, for equal paths. It depends only on the field times the path. A mean is over fields and currents along x, y and z. These values have no lab check.", "transverse_mean": {"r²SCAN": {"100 T nm": 2.3, "1000 T nm": 62.0}, "PBEsol": {"100 T nm": 2.3, "1000 T nm": 61.0}, "LAK": {"100 T nm": 2.8, "1000 T nm": 62.0}, "HSE06": {"100 T nm": 2.8, "1000 T nm": 60.0}, "r²SCAN with spin–orbit coupling": {"100 T nm": 2.2, "1000 T nm": 62.0}}, "longitudinal_mean": {"r²SCAN": {"100 T nm": 1.2, "1000 T nm": 27.0}, "PBEsol": {"100 T nm": 1.3, "1000 T nm": 27.0}, "LAK": {"100 T nm": 1.4, "1000 T nm": 27.0}, "HSE06": {"100 T nm": 1.5, "1000 T nm": 26.0}, "r²SCAN with spin–orbit coupling": {"100 T nm": 1.1, "1000 T nm": 27.0}}, "in_r²SCAN_at_100_T_nm": {"field along x": {"current along x": 1.5, "current along y": 3.2, "current along z": 1.9}, "field along y": {"current along x": 3.2, "current along y": 1.6, "current along z": 1.9}, "field along z": {"current along x": 1.9, "current along y": 1.9, "current along z": 0.64}}}, "Fermi_surface": {"r²SCAN": {"rho_lambda_1e-16_ohm_m2": {"along a": 27.3, "along c": 13.8, "mean": 20.6}, "mean_speed_1e5_m_s": 7.27, "ballistic_conductance_1e15_S_m2": {"(0001)": 0.455, "(10-10)": 0.302, "(11-20)": 0.305, "(10-11)": 0.321}}, "PBEsol": {"rho_lambda_1e-16_ohm_m2": {"along a": 26.6, "along c": 12.6, "mean": 19.4}, "mean_speed_1e5_m_s": 6.92, "ballistic_conductance_1e15_S_m2": {"(0001)": 0.495, "(10-10)": 0.315, "(11-20)": 0.317, "(10-11)": 0.337}}, "LAK": {"rho_lambda_1e-16_ohm_m2": {"along a": 33.0, "along c": 16.9, "mean": 25.0}, "mean_speed_1e5_m_s": 7.27, "ballistic_conductance_1e15_S_m2": {"(0001)": 0.372, "(10-10)": 0.25, "(11-20)": 0.251, "(10-11)": 0.265}}, "HSE06": {"rho_lambda_1e-16_ohm_m2": {"along a": 34.6, "along c": 17.9, "mean": 26.4}, "mean_speed_1e5_m_s": 8.57, "ballistic_conductance_1e15_S_m2": {"(0001)": 0.35, "(10-10)": 0.238, "(11-20)": 0.239, "(10-11)": 0.252}}, "r²SCAN with spin–orbit coupling": {"rho_lambda_1e-16_ohm_m2": {"along a": 27.5, "along c": 13.9, "mean": 20.7}, "mean_speed_1e5_m_s": 7.2, "ballistic_conductance_1e15_S_m2": {"(0001)": 0.453, "(10-10)": 0.3, "(11-20)": 0.302, "(10-11)": 0.319}}}, "at_0_K": {"Hall_coefficient_1e-10_m3_C": {"r²SCAN": {"equal_mean_free_paths": {"field along a": -3.81, "field along c": 1.05, "mean": -2.19}, "equal_relaxation_times": {"field along a": -2.51, "field along c": -1.23, "mean": -2.08}}}, "largest_change_of_a_component_with_finer_meshes_and_sheets_in_r²SCAN": {"equal_mean_free_paths": {"1e-10_m3_C": 0.006, "percent_of_the_largest_component": 0.1}, "equal_relaxation_times": {"1e-10_m3_C": 0.002, "percent_of_the_largest_component": 0.1}}}, "copper_calculated_likewise": {"Hall_coefficient_at_295_K_1e-10_m3_C": {"with_the_phonons'_scattering": {"r²SCAN": -0.399, "PBEsol": -0.389, "RPBE": -0.477}, "equal_mean_free_paths": {"r²SCAN": -0.357, "PBEsol": -0.358, "LAK": -0.35, "HSE06": -0.375}, "equal_relaxation_times": {"r²SCAN": -0.452, "PBEsol": -0.453, "LAK": -0.444, "HSE06": -0.472}}, "transverse_magnetoresistance_at_100_T_nm_percent": {"r²SCAN": 0.027, "PBEsol": 0.027, "LAK": 0.027, "HSE06": 0.028}}, "structure_in_r²SCAN": {"conventional_cell": {"lengths_A": [5.6154, 5.6154, 12.3122], "angles_deg": [90.0, 90.0, 120.0]}, "primitive_vectors_A": [[2.8077, 1.621, 4.1041], [-2.8077, 1.621, 4.1041], [0.0, -3.242, 4.1041]], "fractional_sites": [["Ca", 0.3717, 0.3717, 0.3717], ["Ca", 0.6283, 0.6283, 0.6283], ["Pd", 0.0, 0.0, 0.5], ["Pd", 0.5, 0.0, 0.0], ["Pd", 0.0, 0.5, 0.0], ["Ge", 0.0, 0.0, 0.0]]}, "notes_on_the_results": {"doubts": ["For a field along at least one axis, the Hall coefficient's sign depends on the scattering.", "In r²SCAN its bands' parts of the mean Hall coefficient for equal paths nearly cancel, so unequal scattering could change even its sign."]}, "run_times": ["r²SCAN relaxation of the crystal, with a search for lower electronic states, in our DFT code (6 atoms): 188 s on 32 vCPUs (Intel Xeon).", "r²SCAN Fermi sheets at 295 K, with their orbits in a magnetic field, in our DFT code (6 atoms): 368 s on 16 vCPUs (AMD EPYC 9755).", "r²SCAN Fermi sheets at 0 K, with their orbits in a magnetic field, in our DFT code, 2 runs (6 atoms): 48 to 98 s each on 16 vCPUs (Intel Xeon).", "PBEsol Fermi sheets at 295 K, with their orbits in a magnetic field, in our DFT code (6 atoms): 130 s on 16 vCPUs (Intel Xeon).", "LAK Fermi sheets at 295 K, with their orbits in a magnetic field, in our DFT code (6 atoms): 181 s on 16 vCPUs (AMD EPYC 9755).", "HSE06 Fermi sheets at 295 K, with their orbits in a magnetic field, in our DFT code (6 atoms): 233 s on 16 vCPUs (Intel Xeon).", "r²SCAN with spin–orbit coupling Fermi sheets at 295 K, with their orbits in a magnetic field, in our DFT code (6 atoms): 315 s on 16 vCPUs (Intel Xeon)."]}